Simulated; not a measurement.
{"formula": "Cu2MnSbO4", "space_group": "P-3m1", "property": "magnetocrystalline anisotropy and orbital moments", "method": {"name": "r²SCAN with spin–orbit coupling, by second variation with a local stand-in for r²SCAN's exchange–correlation kernel in the spins' response", "program": "dft", "known_error": "On 20 ferromagnetic metals in our tests, given their measured structures and orders, it had the measured easy direction for 15 and the anisotropy constant within a factor of two for 10, but another order can reverse its sign."}, "notes": ["These values belong to the calculated collinear order, which may well not be the real one, and another order would have others.", "The finest k-mesh has 3,600 points, with 71 empty bands and a smearing of 0.1 eV.", "An element's sites are numbered as they come in the structure.", "The remaining notes are on the crystal's structure and ground state.", "r²SCAN+U can choose the wrong magnetic order, or give one to a crystal that really has none."], "caution": "The crystal's structure or ground state is in some doubt; see the notes after the results.", "structure": {"cell": {"a": 3.323, "c": 11.58}, "sites": [["Cu", "2d", "1/3", "2/3", 0.2339], ["Mn", "1a", 0, 0, 0], ["Sb", "1b", 0, 0, 0.5], ["O", "2d", "1/3", "2/3", 0.0796], ["O", "2d", "1/3", "2/3", 0.392]], "relaxed_in": "r²SCAN+U (U = 1.7 eV on Mn)", "starting_structure": "a calculated one from the Alexandria database"}, "values": {"anisotropy_constant_MJ_per_m3": null}, "ground_state": {"method": "r²SCAN+U", "program": "dft", "energy_above_hull_meV_per_atom": 335, "magnetic_order": "ferromagnetic", "kind_of_order_is_decided_in_this_method": false}, "notes_on_the_results": {"notes": ["None of the figures below is given as a value, since it is an oxide or a halide that comes out as a metal, which is often false and then spoils the anisotropy.", "Spin–orbit coupling is added to the collinear state by second variation. In r²SCAN the spin moments within atomic spheres are Cu −0.05, Mn 3.76, O1 −0.05 μB. This calculation leaves out the U, so its moments and gap differ from the ground state's. The net spin moment gives μ₀M = 0.42 T.", "The spins come out lying in the plane at right angles to c. Along c they cost 0.242 meV per magnetic atom more, so K = −0.350 MJ/m³, to within about 0.009 from the k-points and their smearing.", "Orbital moments within atomic spheres, in second variation, with the spins along c and then along a, and positive where parallel to the atom's spin: Cu 0.004 and 0.008; Mn −0.010 and −0.012 μB.", "The remaining notes are on the crystal's structure and ground state.", "The magnetic order is undecided, since the lowest states are too close to rank with confidence.", "The Mn ions lie on a symmetry axis and, by a rough count from the net moment, may have their d level partly filled. Uniform strains that split it led to no clearly lower state, but no run started from a Jahn–Teller distortion that alternates from ion to ion. So r²SCAN+U could have missed a gap that needs such a distortion, or an order of the orbitals or charges.", "The crystal comes out as a metal with its U, which suits insulators: a U favours moments, and an order of charges or orbitals that would open a gap can be missed."]}, "run_times": {"this_property": ["r²SCAN single point with force-theorem magnetic anisotropy (8 atoms, 450 k-points, spin-polarised): 78 s on 4 vCPUs (AMD EPYC).", "r²SCAN single point with force-theorem magnetic anisotropy (8 atoms, 450 k-points, 3,600-point k-mesh for the non-self-consistent bands, spin-polarised): 64 s on 16 vCPUs (AMD EPYC).", "pymatgen, Ewald sums of magnetic dipoles: 1 s on 4 vCPUs (Intel Xeon).", "Together these used 22 vCPU-minutes."]}}